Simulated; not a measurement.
{"material": "amorphous SiO₂/largely crystalline HfO₂ with an oxide layer of 75% Mo and 25% La", "family": "dipole layers between amorphous silica and largely crystalline hafnia", "design": {"dopant": "Mo", "codopant": "La", "share": 25}, "added_cations_1e14_per_cm2": {"La": 1.81, "Mo": 5.44}, "method": "Learned potentials made this structure. NEP89 quenched the two films, and PET-MAD relaxed them, and then, with every mass set to 25 u, melted the middle of the stack at 5000 K, held it at 3200 K for 4.5 ps, cooled it to 1400 K in 9 ps and then to 100 K, and relaxed it. r²SCAN at 500 eV (PAW, Γ point, dipole correction) then relaxed it for up to 12 steps, towards 0.12 eV/Å. Atoms tagged 0 stayed where the potentials put them, and those tagged 2 moved as one body. The undoped stacks' and crystalline oxides' values were calculated beforehand in the DFT code, with the same PAW files. A threshold shift is the vacuum step of a blank, which is the same stack with a layer of HfO₂, less this stack's.", "check_against_measurements": "This method missed its check: for six elements, differences between mean shifts were 0.32 V off, where 0.25 was allowed and predicting no change gives 0.44. That supports a large change's direction, and not its size. The other quantities are unchecked. No measured shift was compared for Mo.", "limits": "There is no silicon channel, gate metal or fixed charge, and the layer was put at the interface by hand. The potentials have no explicit long-range electrostatics. PET-MAD's energies favour large dipoles more than r²SCAN's do, so it probably exaggerates differences between layers. The slab's free faces can set its gap. The melt's height is fixed by an assumed volume for each oxide, which the added thickness mostly repeats.", "note": "This is one small glass. Its step scatters from glass to glass by 0.6 to 1.2 V, depending on the layer, so only the mean of many is a prediction. A state's shares are as the DFT code divides it among the atoms, and another division would give other shares.", "zero_of_the_shifts": "The blank only adds HfO₂ to HfO₂, which should shift nothing, yet its vacuum step lies 0.26 ± 0.05 V from that of the stack with no layer, for an unknown cause. So the zero of these shifts is unsure by about that much, and those from the blank were mostly more negative than the measured ones.", "threshold_shift_of_all_cells_V": {"mean": -0.326, "standard_error": 0.084, "cells": 125, "mean_from_the_stack_with_no_layer": -0.053}, "r2SCAN": {"vacuum_step_hafnia_less_silica_eV": -0.738, "slab_gap_eV": 2.755, "highest_filled_state_shares": {"O": 0.95, "Si": 0.0, "Hf": 0.05, "Mo": 0.0, "La": 0.0}, "lowest_empty_state_shares": {"O": 0.41, "Si": 0.0, "Hf": 0.01, "Mo": 0.57, "La": 0.01}, "threshold_shift_V": -0.627, "largest_force_left_eV_per_angstrom": 0.095, "dopants": {"La": {"effective_coordination_number": 7.52, "oxygen_bond_angstrom": 2.572, "share_of_its_oxygens_on_Si": 0.06, "share_of_its_oxygens_on_Hf": 0.41}, "Mo": {"effective_coordination_number": 3.93, "oxygen_bond_angstrom": 1.781, "share_of_its_oxygens_on_Si": 0.05, "share_of_its_oxygens_on_Hf": 0.32}}, "Si_O_Si_bridges": 47, "oxygens_on_one_Si": 2, "O_O_bonds": 0}, "structure_from_the_learned_potentials": {"cell_angstrom": [10.5, 10.5, 31.0], "elements": "O O O O O Si Si O Si Si Si Si O O O O O O Si O O O Si O Si Si O Si Si O O O O O O Si O O O O Si O O O O Si Si Si O O O Si Si Si O O O O O O O Si O O O Si O O Si Si O O Hf O O O Hf Hf O O O O Hf O O Hf O O Hf O Hf O O O Hf O O O O O Hf Hf O O O O O O O Hf O O O O O O O Hf Hf Hf Hf O O O O O Hf O O Hf Hf O O Hf Hf O O Hf Hf O Hf Hf O O O O Mo O La Mo O O O O Mo O O O Mo O O O O Mo O O O O O O Mo O La", "tags": "00011101110100101100001110110011101000110001010010101100001001111000111112211211212111211122221112222112222221121112112221112222221211211211122111111111111111111111111111111", "positions_angstrom": [[0.65, 7.372, 8.926], [7.923, 1.244, 9.155], [8.606, 9.774, 6.142], [2.009, 3.228, 13.256], [2.967, 9.74, 10.735], [7.886, 6.649, 10.317], [7.054, 9.508, 6.584], [6.792, 6.796, 11.505], [8.212, 2.793, 9.491], [5.28, 6.323, 11.807], [3.577, 5.791, 7.517], [3.799, 8.816, 11.756], [9.646, 9.429, 8.449], [1.666, 3.479, 5.59], [8.917, 7.866, 10.428], [0.365, 2.667, 7.688], [4.023, 1.89, 17.631], [0.596, 4.989, 10.129], [6.63, 6.561, 7.32], [2.725, 1.775, 7.211], [2.504, 6.864, 6.917], [7.392, 6.573, 8.764], [2.335, 2.393, 11.914], [1.268, 1.195, 11.648], [6.352, 3.515, 11.792], [6.426, 0.661, 8.892], [5.565, 0.582, 10.248], [9.929, 4.417, 11.066], [10.016, 9.482, 6.881], [9.395, 3.806, 5.817], [9.502, 2.954, 10.469], [8.639, 5.306, 10.755], [4.912, 9.844, 12.418], [0.58, 0.2, 6.698], [5.959, 1.647, 15.355], [1.262, 1.297, 7.701], [8.175, 3.65, 8.13], [7.003, 2.709, 5.89], [6.918, 3.278, 10.331], [2.584, 5.828, 11.54], [0.353, 3.848, 6.541], [1.536, 0.612, 9.13], [5.041, 6.431, 7.608], [3.716, 1.615, 12.028], [3.737, 4.37, 6.771], [2.87, 6.535, 12.966], [5.783, 1.675, 6.2], [3.136, 2.977, 6.206], [7.267, 3.962, 13.082], [4.432, 2.27, 5.473], [2.749, 8.156, 12.829], [7.929, 3.869, 6.543], [2.193, 4.918, 10.28], [1.533, 10.485, 10.599], [6.676, 9.743, 8.157], [6.801, 7.912, 6.415], [5.627, 1.62, 7.834], [6.175, 0.134, 5.758], [4.488, 6.337, 13.247], [0.434, 5.36, 7.158], [0.163, 8.031, 6.464], [10.169, 8.474, 9.637], [0.412, 9.351, 10.76], [5.249, 4.69, 11.514], [4.513, 7.554, 10.997], [0.928, 6.899, 7.371], [2.892, 5.455, 8.948], [7.207, 5.324, 6.433], [5.078, 0.833, 11.77], [0.984, 4.38, 13.829], [2.507, 3.365, 10.624], [1.817, 5.825, 13.964], [10.064, 2.362, 19.761], [1.476, 0.204, 23.514], [10.22, 8.309, 25.524], [6.804, 6.573, 21.759], [6.627, 7.9, 20.165], [3.223, 1.621, 23.998], [7.546, 10.233, 17.157], [8.395, 1.256, 19.97], [6.724, 0.251, 25.469], [2.961, 7.742, 18.122], [10.221, 6.869, 24.001], [4.964, 1.235, 19.962], [3.086, 4.091, 21.372], [8.538, 5.15, 21.298], [4.971, 7.984, 23.711], [6.681, 9.31, 21.694], [1.482, 0.07, 21.361], [5.072, 3.756, 19.866], [4.972, 9.457, 25.099], [8.483, 5.456, 23.515], [3.222, 0.252, 25.471], [8.469, 7.982, 23.713], [3.401, 2.582, 20.042], [3.144, 9.326, 21.684], [6.521, 7.784, 18.051], [6.718, 8.31, 25.527], [4.972, 2.735, 23.707], [6.724, 5.5, 25.47], [4.972, 4.207, 25.098], [1.45, 5.314, 21.455], [10.268, 1.358, 21.739], [10.225, 5.5, 25.474], [3.222, 5.502, 25.472], [3.223, 8.312, 25.525], [8.483, 0.204, 23.515], [1.474, 5.454, 23.515], [10.224, 0.25, 25.472], [10.211, 7.915, 20.072], [8.386, 8.998, 19.914], [8.472, 2.733, 23.712], [3.231, 6.584, 21.899], [10.285, 9.313, 21.55], [1.428, 6.663, 19.998], [1.472, 7.982, 23.714], [10.459, 4.028, 21.028], [3.236, 7.842, 20.25], [3.221, 6.872, 24.0], [6.72, 6.871, 24.001], [1.472, 9.457, 25.1], [4.914, 9.028, 19.919], [6.807, 4.068, 21.635], [2.382, 3.759, 18.62], [4.977, 0.208, 23.514], [10.224, 3.06, 25.522], [8.473, 9.456, 25.1], [6.72, 3.061, 25.524], [1.475, 2.732, 23.711], [1.475, 4.206, 25.1], [8.458, 10.391, 21.434], [3.224, 3.06, 25.524], [8.645, 6.429, 19.727], [5.008, 5.162, 21.364], [6.721, 1.623, 23.999], [10.155, 6.552, 21.858], [6.647, 1.985, 18.127], [8.476, 4.206, 25.099], [4.937, 10.411, 21.452], [6.709, 1.341, 21.883], [6.722, 2.554, 20.198], [10.224, 1.619, 23.998], [4.973, 5.457, 23.513], [9.983, 9.944, 15.823], [2.846, 4.766, 16.223], [8.056, 3.558, 15.796], [2.493, 6.776, 16.689], [8.398, 3.754, 19.651], [2.154, 10.296, 17.649], [5.495, 1.097, 17.115], [0.979, 5.936, 17.256], [1.618, 1.458, 19.757], [4.904, 6.546, 19.955], [1.559, 9.253, 19.681], [6.718, 3.286, 14.774], [5.559, 4.402, 15.254], [1.959, 8.103, 15.747], [10.23, 0.583, 18.257], [9.239, 9.845, 17.353], [7.496, 6.572, 15.8], [0.419, 4.082, 15.298], [10.348, 4.459, 12.635], [4.421, 6.757, 16.199], [6.117, 6.528, 16.872], [6.502, 5.093, 17.782], [4.774, 9.994, 17.17], [9.895, 8.21, 17.977], [10.424, 3.448, 17.962], [3.206, 1.389, 21.837], [1.819, 2.017, 16.486], [1.606, 3.67, 16.981], [6.067, 1.99, 12.416], [9.021, 5.25, 17.588]]}, "structure_after_r2SCAN": {"cell_angstrom": [10.5, 10.5, 31.0], "elements": "O O O O O Si Si O Si Si Si Si O O O O O O Si O O O Si O Si Si O Si Si O O O O O O Si O O O O Si O O O O Si Si Si O O O Si Si Si O O O O O O O Si O O O Si O O Si Si O O Hf O O O Hf Hf O O O O Hf O O Hf O O Hf O Hf O O O Hf O O O O O Hf Hf O O O O O O O Hf O O O O O O O Hf Hf Hf Hf O O O O O Hf O O Hf Hf O O Hf Hf O O Hf Hf O Hf Hf O O O O Mo O La Mo O O O O Mo O O O Mo O O O O Mo O O O O O O Mo O La", "tags": "00011101110100101100001110110011101000110001010010101100001001111000111112211211212111211122221112222112222221121112112221112222221211211211122111111111111111111111111111111", "positions_angstrom": [[0.65, 7.372, 8.926], [7.923, 1.244, 9.155], [8.606, 9.774, 6.142], [2.082, 3.24, 13.191], [3.008, 9.757, 10.688], [7.892, 6.648, 10.319], [7.054, 9.508, 6.584], [6.803, 6.78, 11.51], [8.198, 2.795, 9.486], [5.28, 6.333, 11.818], [3.577, 5.791, 7.517], [3.819, 8.83, 11.725], [9.646, 9.429, 8.449], [1.666, 3.479, 5.59], [8.92, 7.869, 10.426], [0.365, 2.667, 7.688], [4.57, 1.403, 17.367], [0.615, 4.983, 10.204], [6.63, 6.561, 7.32], [2.725, 1.775, 7.211], [2.504, 6.864, 6.917], [7.392, 6.573, 8.764], [2.386, 2.386, 11.868], [1.321, 1.179, 11.649], [6.391, 3.528, 11.763], [6.426, 0.661, 8.892], [5.596, 0.565, 10.258], [9.921, 4.396, 11.102], [10.016, 9.482, 6.881], [9.395, 3.806, 5.817], [9.474, 2.95, 10.475], [8.659, 5.31, 10.746], [4.915, 9.853, 12.429], [0.58, 0.2, 6.698], [6.502, 1.286, 15.063], [1.262, 1.297, 7.701], [8.175, 3.65, 8.13], [7.003, 2.709, 5.89], [6.871, 3.285, 10.271], [2.695, 5.816, 11.5], [0.353, 3.848, 6.541], [1.536, 0.612, 9.13], [5.041, 6.431, 7.608], [3.782, 1.644, 11.997], [3.737, 4.37, 6.771], [2.855, 6.557, 12.937], [5.783, 1.675, 6.2], [3.136, 2.977, 6.206], [7.45, 3.932, 12.936], [4.432, 2.27, 5.473], [2.72, 8.168, 12.736], [7.929, 3.869, 6.543], [2.216, 4.902, 10.282], [1.56, 10.476, 10.591], [6.676, 9.743, 8.157], [6.801, 7.912, 6.415], [5.627, 1.62, 7.834], [6.175, 0.134, 5.758], [4.476, 6.386, 13.25], [0.434, 5.36, 7.158], [0.163, 8.031, 6.464], [10.174, 8.476, 9.638], [0.439, 9.342, 10.754], [5.273, 4.694, 11.564], [4.561, 7.579, 10.982], [0.928, 6.899, 7.371], [2.892, 5.455, 8.948], [7.207, 5.324, 6.433], [5.125, 0.834, 11.778], [1.036, 4.338, 13.8], [2.535, 3.338, 10.562], [1.743, 5.826, 13.834], [10.7, 2.079, 19.621], [2.12, -0.085, 23.32], [10.864, 8.02, 25.33], [7.447, 6.279, 21.553], [7.264, 7.637, 19.999], [3.867, 1.332, 23.804], [8.572, 9.873, 16.444], [9.024, 0.965, 19.813], [7.369, -0.038, 25.275], [3.607, 7.556, 17.926], [10.865, 6.58, 23.807], [5.6, 0.974, 19.763], [3.712, 3.824, 21.131], [9.19, 4.858, 21.085], [5.616, 7.695, 23.516], [7.316, 9.032, 21.522], [2.132, -0.202, 21.162], [5.719, 3.484, 19.653], [5.617, 9.168, 24.905], [9.128, 5.166, 23.321], [3.866, -0.038, 25.276], [9.113, 7.692, 23.519], [4.048, 2.306, 19.846], [3.785, 9.051, 21.497], [7.253, 7.555, 17.893], [7.363, 8.021, 25.333], [5.616, 2.446, 23.513], [7.368, 5.211, 25.276], [5.617, 3.917, 24.904], [2.097, 5.056, 21.274], [10.914, 1.081, 21.553], [10.869, 5.211, 25.28], [3.867, 5.213, 25.278], [3.867, 8.022, 25.331], [9.128, -0.085, 23.321], [2.119, 5.165, 23.321], [10.869, -0.04, 25.278], [10.852, 7.62, 19.893], [9.035, 8.683, 19.768], [9.117, 2.443, 23.518], [3.884, 6.304, 21.697], [10.948, 9.037, 21.358], [2.089, 6.403, 19.814], [2.116, 7.693, 23.52], [11.104, 3.765, 20.853], [3.876, 7.591, 20.051], [3.865, 6.582, 23.805], [7.364, 6.582, 23.807], [2.117, 9.167, 24.906], [5.564, 8.772, 19.732], [7.453, 3.777, 21.411], [3.184, 3.481, 18.285], [5.621, -0.081, 23.32], [10.868, 2.77, 25.328], [9.117, 9.166, 24.906], [7.365, 2.772, 25.329], [2.119, 2.443, 23.516], [2.119, 3.916, 24.905], [9.103, 10.094, 21.254], [3.869, 2.771, 25.33], [9.35, 6.113, 19.517], [5.655, 4.889, 21.15], [7.366, 1.333, 23.805], [10.802, 6.284, 21.663], [7.303, 1.489, 17.882], [9.12, 3.917, 24.905], [5.58, 10.148, 21.261], [7.329, 1.064, 21.684], [7.362, 2.26, 19.986], [10.868, 1.33, 23.804], [5.618, 5.168, 23.319], [11.4, 9.703, 15.845], [3.319, 4.571, 15.812], [8.522, 3.24, 15.517], [3.161, 6.471, 16.553], [9.047, 3.443, 19.444], [2.803, 10.056, 17.402], [6.11, 0.742, 16.83], [1.652, 5.697, 17.198], [2.262, 1.236, 19.576], [5.545, 6.275, 19.738], [2.219, 9.013, 19.48], [7.123, 3.008, 14.576], [5.973, 3.991, 15.295], [2.719, 7.691, 15.457], [10.841, 0.281, 18.182], [10.145, 9.549, 17.066], [8.103, 6.255, 15.63], [0.669, 3.992, 15.321], [10.324, 4.353, 12.676], [5.093, 6.361, 16.178], [6.806, 6.249, 16.792], [7.245, 4.823, 17.694], [5.647, 9.584, 16.869], [10.534, 7.904, 17.777], [11.145, 3.16, 17.858], [3.858, 1.114, 21.642], [2.399, 1.839, 16.175], [2.231, 3.445, 16.777], [6.129, 1.996, 12.414], [9.693, 4.891, 17.322]]}, "run_times": ["melt and quench of 2 cells with the learned potential PET-MAD, 64 runs (173 atoms): 2,351 to 5,609 s each on 4 vCPUs (AMD EPYC, Intel Xeon).", "r²SCAN relaxation, 127 runs (173 atoms): 161 to 933 s each on 16 vCPUs (AMD EPYC, Intel Xeon).", "HSE06 single point, 4 runs (173 atoms): 524 to 1,061 s each on 16 vCPUs (AMD EPYC, Intel Xeon)."]}